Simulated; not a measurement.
{"formula": "AuI", "space_group": "P4_2/ncm", "property": "relaxed structure and ground state", "method": {"name": "r²SCAN+rVV10", "program": "dft", "spin_orbit_shift_from": {"band gap": "r²SCAN+rVV10+SOC", "formation energy": "r²SCAN+rVV10+SOC"}, "in_general": "The crystal is relaxed with density functional theory in a plane-wave PAW code, using r²SCAN+rVV10, with spin. That is r²SCAN, a meta-GGA functional, with the nonlocal rVV10 term for dispersion forces. DFT starts from a learned potential's guess (PET-MAD or PET-OMat) where that lies near the starting structure, and from the starting structure too where the guess goes far. A few collinear magnetic orders are tried wherever a moment survives, and the relaxation keeps the starting symmetry unless such an order lowers it. All this is at 0 K, for perfectly ordered crystals, without zero-point energy, spin–orbit coupling or a Hubbard U."}, "values": {"volume_Å3_per_atom": 31.91, "density_g_per_cm3": 8.43, "formation_energy_eV_per_atom": -0.029, "cohesive_energy_eV_per_atom": 2.66, "band_gap_eV": 1.59, "least_direct_gap_eV": 2.0, "formation_energy_with_spin_orbit_eV_per_atom": 0.005, "band_gap_with_spin_orbit_eV": 1.38, "magnetic_order": "none"}, "structure": {"origin_choice": 2, "cell": {"a": 4.249, "c": 14.137}, "sites": [["Au", "4c", 0, 0, 0.5], ["I", "4e", 0.25, 0.25, 0.1528]], "relaxed_in": "r²SCAN+rVV10", "starting_structure": "a measured one from the Crystallography Open Database", "before_relaxation": {"space_group": "P4_2/ncm", "origin_choice": 2, "cell": {"a": 4.35, "c": 13.73}, "sites": [["Au", "4c", 0, 0, 0.5], ["I", "4e", 0.25, 0.25, 0.153]]}}, "measured": ["Measured at an unlisted temperature: a = 4.350 Å and c = 13.730 Å (Wyckoff, Crystal Structures, volume 1, 1963; COD 9008986). The relaxed volume is 1.8% smaller. In the measured cell, the relaxed fractional coordinates put every atom within 0.01 Å of its measured place."], "notes_on_the_results": {"notes": ["Relaxed AuI: space group P4_2/ncm, 8 atoms in the primitive cell, 31.91 Å³ per atom, 8.43 g/cm³", "Neighbours: Au has 2 I at 2.63 Å (180° apart) and 4 Au at 3.00 Å. I has 2 Au at 2.63 Å (70° apart).", "The strongest bonds, judged by their lengths, form layers, and the shortest contact between those is I–I at 4.07 Å.", "Formation energy: −0.029 eV per atom, from fcc Au (space group Fm-3m) and solid I₂ (space group Cmce).", "Magnetism: no moments survive from a start with parallel spins.", "Band gap (r²SCAN+rVV10): 1.59 eV, indirect, from Γ to a point near k = (0.47, 0, 0). The least direct gap is 2.00 eV, at Γ. Here k is in the reciprocal axes of the conventional cell.", "Band gap in r²SCAN+rVV10, with spin–orbit coupling: 1.38 eV, against 1.59 eV without it. With it the least direct gap is 1.82 eV.", "In r²SCAN+rVV10 the coupling raises the formation energy by 0.034 eV per atom, to 0.005."]}, "run_times": {"this_calculation": ["r²SCAN+rVV10 single point, 2 runs (8 atoms, 32 k-points): 6 s and 15 s (spin-polarised) on 4 vCPUs (AMD EPYC).", "r²SCAN+rVV10 relaxation (8 atoms, 32 k-points, 8 steps): 15 s on 4 vCPUs (AMD EPYC).", "r²SCAN+rVV10 relaxation (8 atoms, 144 k-points, 4 steps): 7 s on 16 vCPUs (AMD EPYC).", "r²SCAN+rVV10 single point with band energies, 3 runs (8 atoms, 32 k-points): from 7 s (bands at 7 k-points) to 12 s (bands at 42 k-points) on 4 vCPUs (AMD EPYC), summing to 28 s.", "r²SCAN+rVV10+SOC single point with band energies, 2 runs (8 atoms, 32 k-points): 6 s (with a search for the band edges over many further k-points) and 7 s (bands at 11 k-points) on 16 vCPUs.", "Together these used 9.6 vCPU-minutes."]}}